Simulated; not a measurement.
{"formula": "Ag3HfF9", "space_group": "Cc", "property": "band gap", "method": {"name": "HSE06, without phonons or spin–orbit coupling, but for the values that name the coupling", "program": "dft", "known_error": "We have no test on such magnets, and in our tests on 44 magnetic insulators of 3d metals HSE06 missed the measured gap by 0.7 eV on average."}, "notes": ["That is with the moments along c, and is only an estimate, since a magnet's band edges may be other states in the two methods.", "Coordinates of k are in the reciprocal axes of the conventional cell.", "The remaining notes are on the crystal's structure and ground state.", "r²SCAN can choose the wrong magnetic order, or give one to a crystal that really has none."], "caution": "The crystal's structure or ground state is in some doubt; see the notes after the results.", "structure": {"cell": {"a": 13.188, "b": 5.406, "c": 10.708, "beta": 109.9}, "sites": [["Ag", "4a", 0, 0.0096, 0], ["Ag", "4a", 0.0125, 0.4946, 0.263], ["Ag", "4a", 0.3043, -0.0379, 0.9029], ["Hf", "4a", 0.2233, 0.5031, 0.113], ["F", "4a", 0.0775, 0.6685, 0.1334], ["F", "4a", 0.1064, 0.3201, -0.058], ["F", "4a", 0.1809, 0.2293, 0.46], ["F", "4a", 0.2639, 0.1873, 0.7164], ["F", "4a", 0.154, 0.2414, 0.1895], ["F", "4a", 0.354, 0.3709, 0.2633], ["F", "4a", 0.4126, 0.1796, 0.5902], ["F", "4a", 0.3137, 0.3758, 0.011], ["F", "4a", 0.4434, 0.1555, 0.8915]], "relaxed_in": "r²SCAN", "starting_structure": "a calculated one from the Alexandria database"}, "values": {"band_gap_eV": 1.24, "gap_type": "direct", "valence_top_at": "zone-boundary point k = (0, 0, 0.5)", "conduction_bottom_at": "zone-boundary point k = (0, 0, 0.5)", "least_direct_gap_eV": 1.24, "band_gap_with_spin_orbit_eV": 1.18, "sizes_of_the_largest_moments_within_atomic_spheres_μB": {"Ag": 0.59, "F": 0.23}}, "ground_state": {"method": "r²SCAN", "program": "dft", "energy_above_hull_meV_per_atom": 56, "band_gap_eV": 0.47, "band_gap_with_spin_orbit_eV": 0.41, "magnetic_order": "antiferromagnetic"}, "notes_on_the_results": {"notes": ["The valence bands are as high at the zone-boundary point k = (1, 0, 0), to within 0.01 eV.", "The gap with spin–orbit coupling is HSE06's, less the 0.06 eV that the coupling takes from the gap in r²SCAN on this structure.", "The remaining notes are on the crystal's structure and ground state.", "The crystal's relaxation moved far from the starting structure.", "Against the structure on which the magnetic orders were first compared, the lowest one's relaxation strains the crystal by up to 1.2% and shifts atoms by up to 0.13 Å."]}, "run_times": {"this_property": ["HSE06 single point with band energies (26 atoms, 24 k-points, bands at 4 k-points, spin-polarised): 2.4 min on 16 vCPUs (AMD EPYC)."]}}